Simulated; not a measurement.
{"series": "on amorphous SiO₂ with 4.1 OH per nm²: first NbL₅ binds at O–H and loses L as HL; and in this step the grafted group loses L as HL to another O–H", "what_changes": "the ligand L", "about": "These values are gathered from the members' own records, and the series may have further members that aren't given here. A pair of members is compared in the methods that have both. The methods disagree on it if two put it in opposite orders, each by more than any stated margin, and it's otherwise too close to tell if one is within that margin. Signs are counted likewise. A percentage is null where the mean size is within the margin. Agreement between methods doesn't show that they're right.", "quantities": [{"quantity": "the barrier from the lowest earlier minimum on the surface to the saddle, in eV", "methods_and_checks": ["Plane-wave PAW DFT on slabs in the DFT code, with no zero-point terms. A learned potential proposed the structures, r²SCAN+rVV10 converged them, and any other method is a single point on those. This sort of step missed our check against measurements. Against 4 measured apparent activation energies, of silanes with silica's OH and of water with Al–CH₃, with zero-point terms added, r²SCAN+rVV10 was off by 0.27 eV on average (31% of their mean size), and too low in 2. On the same structures the error was 0.26 eV (30%) in HSE06-D3(BJ), 0.28 eV (33%) in rev-vdW-DF2, 0.48 eV (56%) in RPBE. Of 5 differences over 0.3 eV between those cases, r²SCAN+rVV10 had the right sign in 3, and was off by 0.45 eV (55%) on average. One reference was measured in supercritical CO₂, and one is our slope through two measured rates. No barrier of a metal precursor, or on a nitride, was checked. As a rough test of energies, one molecule's ligand exchanges in r²SCAN+rVV10 released this share of a whole cycle's measured heat, which includes the film's condensation: 72% for Al₂O₃. RPBE has no dispersion term, so can put a state that dispersion binds, as it does a large adsorbed molecule, far too high. The methods' agreement is therefore also counted without it. A value “on a cluster” is a hybrid's on the slab, corrected to the named method on a cluster that is cut from it, and so isn't independent of that hybrid's."], "members": [{"member": "Cl", "note": "Its own record lists a doubt. Its first exchange was kept to paired silanols, and so may be at another site than that exchange's own record has. Its path starts with a bond already parted, so its barrier may be only a later part's. It lies at whichever site of one amorphous patch its own search chose, so a difference from another member can be that of their sites.", "r²SCAN+rVV10": 0.58, "CCSD(T) on a cluster": 0.65, "HSE06-D3(BJ)": 0.58, "rev-vdW-DF2": 0.55, "RPBE": 0.5, "ωB97M-V": 0.64}, {"member": "F", "note": "Its own record lists a doubt. Its first exchange was kept to paired silanols, and so may be at another site than that exchange's own record has. It lies at whichever site of one amorphous patch its own search chose, so a difference from another member can be that of their sites. Its saddle is very loose, or another motion's.", "r²SCAN+rVV10": 1.15, "CCSD(T) on a cluster": 1.07, "HSE06-D3(BJ)": 1.12, "rev-vdW-DF2": 1.13, "RPBE": 1.03, "ωB97M-V": 1.13}], "agreement": {"margin": 0.03, "all methods but CCSD(T) on a cluster and RPBE": {"on_each_member's_sign": {"agree": 2, "disagree": 0}, "on_each_pair's_order": {"agree": 1, "disagree": 0}}, "all methods": {"on_each_member's_sign": {"agree": 2, "disagree": 0}, "on_each_pair's_order": {"agree": 1, "disagree": 0}}, "HSE06-D3(BJ) against r²SCAN+rVV10": {"on_each_member's_sign": {"agree": 2, "disagree": 0}, "on_each_pair's_order": {"agree": 1, "disagree": 0}, "mean_difference": -0.015, "mean_absolute_difference_as_percent_of_the_mean_size": 1.7, "mean_absolute_difference_in_changes_between_members_as_percent_of_their_mean_size": 5.3}, "rev-vdW-DF2 against r²SCAN+rVV10": {"on_each_member's_sign": {"agree": 2, "disagree": 0}, "on_each_pair's_order": {"agree": 1, "disagree": 0}, "mean_difference": -0.025, "mean_absolute_difference_as_percent_of_the_mean_size": 2.9, "mean_absolute_difference_in_changes_between_members_as_percent_of_their_mean_size": 1.8}, "ωB97M-V against r²SCAN+rVV10": {"on_each_member's_sign": {"agree": 2, "disagree": 0}, "on_each_pair's_order": {"agree": 1, "disagree": 0}, "mean_difference": 0.02, "mean_absolute_difference_as_percent_of_the_mean_size": 4.6, "mean_absolute_difference_in_changes_between_members_as_percent_of_their_mean_size": 14.0}, "CCSD(T) on a cluster against r²SCAN+rVV10": {"on_each_member's_sign": {"agree": 2, "disagree": 0}, "on_each_pair's_order": {"agree": 1, "disagree": 0}, "mean_difference": -0.005, "mean_absolute_difference_as_percent_of_the_mean_size": 8.7, "mean_absolute_difference_in_changes_between_members_as_percent_of_their_mean_size": 26.3}, "RPBE against r²SCAN+rVV10": {"on_each_member's_sign": {"agree": 2, "disagree": 0}, "on_each_pair's_order": {"agree": 1, "disagree": 0}, "mean_difference": -0.1, "mean_absolute_difference_as_percent_of_the_mean_size": 11.6, "mean_absolute_difference_in_changes_between_members_as_percent_of_their_mean_size": 7.0}}}, {"quantity": "the largest rise on the whole way from the reactants to the products, any desorption included, in eV", "methods_and_checks": ["Plane-wave PAW DFT on slabs in the DFT code, with no zero-point terms. A learned potential proposed the structures, r²SCAN+rVV10 converged them, and any other method is a single point on those. This sort of step missed our check against measurements. Against 4 measured apparent activation energies, of silanes with silica's OH and of water with Al–CH₃, with zero-point terms added, r²SCAN+rVV10 was off by 0.27 eV on average (31% of their mean size), and too low in 2. On the same structures the error was 0.26 eV (30%) in HSE06-D3(BJ), 0.28 eV (33%) in rev-vdW-DF2, 0.48 eV (56%) in RPBE. Of 5 differences over 0.3 eV between those cases, r²SCAN+rVV10 had the right sign in 3, and was off by 0.45 eV (55%) on average. One reference was measured in supercritical CO₂, and one is our slope through two measured rates. No barrier of a metal precursor, or on a nitride, was checked. As a rough test of energies, one molecule's ligand exchanges in r²SCAN+rVV10 released this share of a whole cycle's measured heat, which includes the film's condensation: 72% for Al₂O₃. RPBE has no dispersion term, so can put a state that dispersion binds, as it does a large adsorbed molecule, far too high. The methods' agreement is therefore also counted without it. A value “on a cluster” is a hybrid's on the slab, corrected to the named method on a cluster that is cut from it, and so isn't independent of that hybrid's."], "members": [{"member": "Cl", "note": "Its own record lists a doubt. Its first exchange was kept to paired silanols, and so may be at another site than that exchange's own record has. Its path starts with a bond already parted, so its barrier may be only a later part's. It lies at whichever site of one amorphous patch its own search chose, so a difference from another member can be that of their sites.", "r²SCAN+rVV10": 0.89, "CCSD(T) on a cluster": 0.76, "HSE06-D3(BJ)": 0.77, "rev-vdW-DF2": 0.74, "RPBE": 0.5, "ωB97M-V": 0.78}, {"member": "F", "note": "Its own record lists a doubt. Its first exchange was kept to paired silanols, and so may be at another site than that exchange's own record has. It lies at whichever site of one amorphous patch its own search chose, so a difference from another member can be that of their sites.", "r²SCAN+rVV10": 1.46, "CCSD(T) on a cluster": 1.33, "HSE06-D3(BJ)": 1.3, "rev-vdW-DF2": 1.31, "RPBE": 1.03, "ωB97M-V": 1.39}], "agreement": {"margin": 0.03, "all methods but CCSD(T) on a cluster and RPBE": {"on_each_member's_sign": {"agree": 2, "disagree": 0}, "on_each_pair's_order": {"agree": 1, "disagree": 0}}, "all methods": {"on_each_member's_sign": {"agree": 2, "disagree": 0}, "on_each_pair's_order": {"agree": 1, "disagree": 0}}, "HSE06-D3(BJ) against r²SCAN+rVV10": {"on_each_member's_sign": {"agree": 2, "disagree": 0}, "on_each_pair's_order": {"agree": 1, "disagree": 0}, "mean_difference": -0.14, "mean_absolute_difference_as_percent_of_the_mean_size": 11.9, "mean_absolute_difference_in_changes_between_members_as_percent_of_their_mean_size": 7.0}, "rev-vdW-DF2 against r²SCAN+rVV10": {"on_each_member's_sign": {"agree": 2, "disagree": 0}, "on_each_pair's_order": {"agree": 1, "disagree": 0}, "mean_difference": -0.15, "mean_absolute_difference_as_percent_of_the_mean_size": 12.8, "mean_absolute_difference_in_changes_between_members_as_percent_of_their_mean_size": 0.0}, "ωB97M-V against r²SCAN+rVV10": {"on_each_member's_sign": {"agree": 2, "disagree": 0}, "on_each_pair's_order": {"agree": 1, "disagree": 0}, "mean_difference": -0.09, "mean_absolute_difference_as_percent_of_the_mean_size": 7.7, "mean_absolute_difference_in_changes_between_members_as_percent_of_their_mean_size": 7.0}, "CCSD(T) on a cluster against r²SCAN+rVV10": {"on_each_member's_sign": {"agree": 2, "disagree": 0}, "on_each_pair's_order": {"agree": 1, "disagree": 0}, "mean_difference": -0.13, "mean_absolute_difference_as_percent_of_the_mean_size": 11.1, "mean_absolute_difference_in_changes_between_members_as_percent_of_their_mean_size": 0.0}, "RPBE against r²SCAN+rVV10": {"on_each_member's_sign": {"agree": 2, "disagree": 0}, "on_each_pair's_order": {"agree": 1, "disagree": 0}, "mean_difference": -0.41, "mean_absolute_difference_as_percent_of_the_mean_size": 34.9, "mean_absolute_difference_in_changes_between_members_as_percent_of_their_mean_size": 7.0}}}, {"quantity": "the reaction energy, in eV", "methods_and_checks": ["Plane-wave PAW DFT on slabs in the DFT code, with no zero-point terms. A learned potential proposed the structures, r²SCAN+rVV10 converged them, and any other method is a single point on those. This sort of step missed our check against measurements. Against 4 measured apparent activation energies, of silanes with silica's OH and of water with Al–CH₃, with zero-point terms added, r²SCAN+rVV10 was off by 0.27 eV on average (31% of their mean size), and too low in 2. On the same structures the error was 0.26 eV (30%) in HSE06-D3(BJ), 0.28 eV (33%) in rev-vdW-DF2, 0.48 eV (56%) in RPBE. Of 5 differences over 0.3 eV between those cases, r²SCAN+rVV10 had the right sign in 3, and was off by 0.45 eV (55%) on average. One reference was measured in supercritical CO₂, and one is our slope through two measured rates. No barrier of a metal precursor, or on a nitride, was checked. As a rough test of energies, one molecule's ligand exchanges in r²SCAN+rVV10 released this share of a whole cycle's measured heat, which includes the film's condensation: 72% for Al₂O₃. RPBE has no dispersion term, so can put a state that dispersion binds, as it does a large adsorbed molecule, far too high. The methods' agreement is therefore also counted without it. A value “on a cluster” is a hybrid's on the slab, corrected to the named method on a cluster that is cut from it, and so isn't independent of that hybrid's."], "members": [{"member": "Cl", "note": "Its own record lists a doubt. Its first exchange was kept to paired silanols, and so may be at another site than that exchange's own record has. Its path starts with a bond already parted, so its barrier may be only a later part's. It lies at whichever site of one amorphous patch its own search chose, so a difference from another member can be that of their sites.", "r²SCAN+rVV10": 0.72, "HSE06-D3(BJ)": 0.64, "rev-vdW-DF2": 0.61, "RPBE": 0.08, "ωB97M-V": 0.62}, {"member": "F", "note": "Its own record lists a doubt. In RPBE another of its products lies lower. Its first exchange was kept to paired silanols, and so may be at another site than that exchange's own record has. It lies at whichever site of one amorphous patch its own search chose, so a difference from another member can be that of their sites.", "r²SCAN+rVV10": 1.16, "HSE06-D3(BJ)": 1.09, "rev-vdW-DF2": 1.1, "RPBE": 1.14, "ωB97M-V": 1.08}], "agreement": {"margin": 0.03, "all methods but RPBE": {"on_each_member's_sign": {"agree": 2, "disagree": 0}, "on_each_pair's_order": {"agree": 1, "disagree": 0}}, "all methods": {"on_each_member's_sign": {"agree": 2, "disagree": 0}, "on_each_pair's_order": {"agree": 1, "disagree": 0}}, "HSE06-D3(BJ) against r²SCAN+rVV10": {"on_each_member's_sign": {"agree": 2, "disagree": 0}, "on_each_pair's_order": {"agree": 1, "disagree": 0}, "mean_difference": -0.075, "mean_absolute_difference_as_percent_of_the_mean_size": 8.0, "mean_absolute_difference_in_changes_between_members_as_percent_of_their_mean_size": 2.3}, "rev-vdW-DF2 against r²SCAN+rVV10": {"on_each_member's_sign": {"agree": 2, "disagree": 0}, "on_each_pair's_order": {"agree": 1, "disagree": 0}, "mean_difference": -0.085, "mean_absolute_difference_as_percent_of_the_mean_size": 9.0, "mean_absolute_difference_in_changes_between_members_as_percent_of_their_mean_size": 11.4}, "ωB97M-V against r²SCAN+rVV10": {"on_each_member's_sign": {"agree": 2, "disagree": 0}, "on_each_pair's_order": {"agree": 1, "disagree": 0}, "mean_difference": -0.09, "mean_absolute_difference_as_percent_of_the_mean_size": 9.6, "mean_absolute_difference_in_changes_between_members_as_percent_of_their_mean_size": 4.5}, "RPBE against r²SCAN+rVV10": {"on_each_member's_sign": {"agree": 2, "disagree": 0}, "on_each_pair's_order": {"agree": 1, "disagree": 0}, "mean_difference": -0.33, "mean_absolute_difference_as_percent_of_the_mean_size": 35.1, "mean_absolute_difference_in_changes_between_members_as_percent_of_their_mean_size": 140.9}}}]}